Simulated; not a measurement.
{"formula": "ZrIrPdGa", "space_group": "I-4m2", "property": "electric field gradients and quadrupole couplings", "method": {"name": "r²SCAN", "program": "our DFT code", "known_error": "These runs use's own PAW data, which differ from the ground state's."}, "notes": ["The gradients are for atoms at rest. Vzz is the tensor's principal value of largest size. A coupling is the size of eQVzz/h, for the isotope's tabulated quadrupole moment Q (Stone, IAEA, INDC(NDS)-0833, 2021).", "Spin–orbit coupling is left out, which can move the gradients at and beside Ir. In our tests it moved some heavy elements' by next to nothing, and Bi's in Bi₂Se₃ by over half."], "caution": "Some of these results are doubtful; see the notes after them.", "values": {"sites": {"Zr": {"Vzz_1e21_V_per_m2": -2.08, "asymmetry": 0.0, "isotope": "91Zr", "quadrupole_coupling_size_MHz": 8.84, "highest_NQR_line_MHz": 2.65}, "Ir": {"Vzz_1e21_V_per_m2": -12.7, "asymmetry": 0.0, "Vzz_axis": "along c", "isotope": "191Ir", "quadrupole_coupling_size_MHz": 250, "highest_NQR_line_MHz": 125}, "Pd": {"Vzz_1e21_V_per_m2": -0.73, "asymmetry": 0.0, "isotope": "105Pd", "quadrupole_coupling_size_MHz": 11.6, "highest_NQR_line_MHz": 3.48}, "Ga": {"Vzz_1e21_V_per_m2": 2.89, "asymmetry": 0.0, "isotope": "69Ga", "quadrupole_coupling_size_MHz": 11.9, "highest_NQR_line_MHz": 5.96}}}, "structure": {"cell": {"a": 4.116, "c": 7.55}, "sites": [["Zr", "2a", 0, 0, 0], ["Ir", "2c", 0, 0.5, 0.25], ["Pd", "2d", 0, 0.5, 0.75], ["Ga", "2b", 0, 0, 0.5]], "relaxed_in": "r²SCAN", "starting_structure": "a calculated one from the Alexandria database"}, "ground_state": {"method": "r²SCAN", "program": "our DFT code", "energy_above_hull_meV_per_atom": 64, "magnetic_order": "none"}, "notes_on_the_results": {"notes": ["By Löwdin's projections in our DFT code, Ir's d orbitals hold 8.05 electrons, and dxy + dx²−y² − (dxz + dyz)/2 − dz² is +0.01, with z along the axis of Vzz. These counts move charge from anions to cations, so they compare only between sites with like neighbours, and to about 0.03 electron. A positive imbalance makes Vzz more positive, but uneven p orbitals, which aren't counted, often outweigh it.", "The gradient at Pd is what is left of large parts that cancel. In our repeats of gradients over 0.3 × 10²¹ V/m² that passed our other checks, our DFT code's and VASP's sizes differed by over a quarter at 3 of 36 sites of Pd.", "The gradient at Ir is less sure than the known error says.", "At Zr, Pd and Ga, a coarser mesh of k-points may change the gradient by up to a quarter, or by 0.04 × 10²¹ V/m² where it is small."]}, "run_times": {"this_property": ["Our DFT code, r²SCAN single point with electric field gradients (4 atoms, 16,000 k-points): 3.8 min on 4 vCPUs (Intel Xeon).", "Our DFT code, r²SCAN single point with electric field gradients on a coarser k-mesh as a check (4 atoms, 6,400 k-points): 94 s on 4 vCPUs (Intel Xeon).", "Our DFT code, r²SCAN single point (4 atoms, 3,456 k-points): 27 s on 4 vCPUs (AMD EPYC).", "Together these used 23 vCPU-minutes."]}}